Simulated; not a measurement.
{"formula": "La2Ru3", "space_group": "Fdd2", "property": "electric field gradients and quadrupole couplings", "method": {"name": "r²SCAN", "program": "dft", "known_error": "In our tests on 74 crystals, 83 quadrupole couplings of various elements lay typically 10% from the measured ones, and within 25% four times in five, though small ones can be far off."}, "notes": ["The gradients are for atoms at rest. Vzz is the tensor's principal value of largest size. A coupling is the size of eQVzz/h, for the isotope's tabulated quadrupole moment Q (Stone, IAEA, INDC(NDS)-0833, 2021). A site's number counts its element's sites in the structure's order."], "caution": "Some of these results are doubtful; see the notes after them.", "values": {"sites": {"La": {"Vzz_1e21_V_per_m2": 9.42, "asymmetry": 0.66, "Vzz_axis": "at 62° to its shortest bond (to Ru)", "isotope": "139La", "quadrupole_coupling_size_MHz": 46.9, "highest_NQR_line_MHz": 9.6}, "Ru1": {"Vzz_1e21_V_per_m2": 3.38, "asymmetry": 0.82, "isotope": "101Ru", "quadrupole_coupling_size_MHz": 37.6, "highest_NQR_line_MHz": 10.2}, "Ru2": {"Vzz_1e21_V_per_m2": -8.3, "asymmetry": 0.15, "isotope": "101Ru", "quadrupole_coupling_size_MHz": 92.3, "highest_NQR_line_MHz": 27.5}}}, "structure": {"cell": {"a": 10.444, "b": 15.145, "c": 5.643}, "sites": [["La", "16b", 0.0842, 0.2045, 0], ["Ru", "8a", 0, 0, 0.268], ["Ru", "16b", 0.094, 0.1288, 0.4605]], "relaxed_in": "r²SCAN", "starting_structure": "a calculated one from the Alexandria database"}, "ground_state": {"method": "r²SCAN", "program": "dft", "energy_above_hull_meV_per_atom": 27, "magnetic_order": "none"}, "notes_on_the_results": {"notes": ["At Ru1 and Ru2, a coarser mesh of k-points may change the gradient by up to a quarter, or by 0.04 × 10²¹ V/m² where it is small.", "Where the asymmetry is near 1, Vzz's sign and axis say little.", "The remaining notes are on the crystal's structure and ground state.", "Another structure of this formula, one from Alexandria in space group Cmce, lies 14 meV per atom below the crystal."]}, "run_times": {"this_property": ["r²SCAN single point with electric field gradients, 2 runs (10 atoms): 41 s (864 k-points) and 90 s (2,025 k-points) on 16 vCPUs (Intel Xeon)."]}}